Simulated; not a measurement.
{"formula": "NaSi2O4(OH)·H2O", "space_group": "Fdd2", "property": "large polarons", "method": {"name": "r²SCAN, by Fröhlich's model and Feynman's solution of it, from the band masses, the Born charges and the vibrations at Γ", "program": "dft", "known_error": "In our tests on six simple semiconductors and halides, the electrons' coupling lay within 20% of the value that follows from measurements in five (listed by Devreese, arXiv:cond-mat/0004497) and was half of it in CuCl (whose measured phonon we took from memory), and holes, edges of d or f bands and compounds of Pb, Bi or Po weren't tested."}, "notes": ["Masses are in electron masses, at the polar phonons' energy from each band edge, and α is the Fröhlich coupling. The model leaves out short-range forces, which can trap a carrier whatever its α.", "Here k is in the reciprocal vectors of the cell that is given.", "The remaining notes are on the crystal's structure and ground state.", "The gap in r²SCAN is typically 20 to 30% too narrow, by our tests."], "values": {"electron_frohlich_coupling": 2.35, "electron_polaron_binding_meV": 201, "electron_polaron_mass_m_e": 0.82, "hole_frohlich_coupling": 14.0, "hole_polaron_binding_meV": null, "hole_polaron_mass_m_e": null, "mean_longitudinal_polar_phonon_meV": 83}, "structure": {"cell": {"a": 15.946, "b": 18.212, "c": 7.114}, "sites": [["Na", "16b", 0.1103, 0.0119, 0], ["H", "16b", 0.0038, 0.38, 0.6066], ["H", "16b", 0.0159, 0.3866, 0.3888], ["H", "16b", 0.0889, 0.4254, 0.1708], ["Si", "16b", 0.0249, 0.1588, 0.5127], ["Si", "16b", 0.1038, 0.2735, 0.7588], ["O", "16b", 0.0087, 0.4154, 0.5055], ["O", "16b", 0.0147, 0.3139, 0.8096], ["O", "16b", 0.0432, 0.3536, 0.1705], ["O", "16b", 0.0785, 0.0861, 0.4555], ["O", "16b", 0.0918, 0.2247, 0.5682], ["O", "16b", 0.1196, 0.4745, 0.1868]], "relaxed_in": "r²SCAN", "starting_structure": "a measured one from the Crystallography Open Database"}, "ground_state": {"method": "r²SCAN", "program": "dft", "energy_above_hull_meV_per_atom": 0, "magnetic_order": "none"}, "notes_on_the_results": {"notes": ["ε∞ is 2.29 and ε₀ is 5.02, and 1/ε∞ − 1/ε₀, as a mean over directions, is 0.238. The longitudinal polar modes that screen most lie between 29 and 158 meV. One mean stands for them only roughly.", "Electrons, at Γ: the conductivity mass is 0.51, and α uses ⟨√m⟩² = 0.51. Summed over the polar modes, α is 2.35, and with a mean phonon of 83 meV the length √(ħ/2mω) is 9.5 Å. The polaron is bound by 201 meV, and its mass is 0.82.", "Holes, at a point near k = (0, 0, 0.38): the conductivity mass is 37, and α uses ⟨√m⟩² = 18, over 2 bands. Summed over the polar modes, α is 14.00, and with a mean phonon of 83 meV the length √(ħ/2mω) is 1.6 Å. The polaron is bound by 1960 meV, and its mass is 22000. The bands' mixing, which is left out, would make the polaron heavier. By direction and band, the masses run from about 8.2 to 51 or more, so one mass stands for them only roughly. The polaron's binding and mass count as no value, since so strongly coupled a carrier may well trap itself and hop, which a large polaron's model doesn't describe. The conductivity mass and the polaron's mass are unsure, since they depend on how the band is interpolated and averaged between the calculated directions.", "Each band within 0.12 eV of an edge is calculated out to 0.4 Å⁻¹ from it, and interpolated smoothly between the calculated directions. The conductivity mass is from the carriers' mean squared speed in those bands, by Boltzmann's weights. Their kT is set to two fifths of the phonons' energy, so that a parabolic band's current would be carried at that energy.", "For the coupling and the range of masses, a band is taken as a parabola in each direction, which understates α and the polaron's mass where it flattens further out. Where it doesn't reach the phonons' energy, the parabola is fitted where it comes nearest to that, and is rough. In the coupling, a split-off band counts by its Boltzmann factor at 300 K, or is left out if it's over 0.04 eV away and flat in some direction. A polaron's mass is the conductivity mass times the factor that Feynman's whole solution gives for the ellipsoid that best fits its band."]}, "run_times": {"this_property": ["r²SCAN DFPT Γ-point phonons, permittivity and Born charges with their ground state (48 atoms, 24 k-points, further k-points of its own for the field's response): 4.5 min on 16 vCPUs (Intel Xeon).", "r²SCAN single point with band energies, 2 runs (48 atoms, 24 k-points): 49 s (bands at 56 k-points) and 91 s (bands at 106 k-points) on 16 vCPUs (Intel Xeon).", "r²SCAN single point with band energies (48 atoms, 24 k-points, bands at 1 k-point): 38 s on 4 vCPUs (Intel Xeon).", "Together these used 1.9 vCPU-hours."]}}